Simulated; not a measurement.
{"material": "amorphous Zn₆₆Al₃₄ oxide", "family": "amorphous oxide semiconductors", "design": {"base": "Zn", "second": "Al", "second_percent": 34, "third": null, "third_percent": 0, "fourth": null, "fourth_percent": 0}, "nominal_atomic_percent": {"Al": 15.67, "O": 53.92, "Zn": 30.41}, "method": "One cell of this glass, which learned potentials quenched from the melt and DFT then relaxed. One cell's values scatter about the glass's. Springs kept the hot anions from pairing. So fast a quench leaves more disorder than a real glass has, and the composition may really crystallise or unmix. VASP then calculated the cells in r²SCAN+rVV10 at one k-point, without spin. A cell counts as relaxed if no force is over 0.15 eV/Å. A learned potential proposes how the ions follow a strain or a field, and directions in which it slides are pinned. That can leave one cell's modulus a fifth too high. The moduli are Voigt's averages, an upper bound. Neighbours are counted within 1.32 times the cation's usual distance to its three nearest anions, and their means are over the cations. The mean bond length averages each kind of bond's median. The formation energy is from the elements' crystals and molecules, whose runs had their own cutoff and k-meshes, with no correction. The electrons' responses are plain r²SCAN's. The spectrum is of independent electrons on a finer mesh, with the empty bands raised by HSE06's shift. Tauc's line is fitted where α is 30,000 to 200,000 per cm, and no gap is given where it ends well below the cells' lowest transitions. The index is at 633 nm, from ε∞ in a finite field, with that spectrum's dispersion.", "check_against_measurements": {"summary": "Against measurements on dense films and bulk glasses of oxides and oxynitrides, this method's mean error, and its root-mean-square error in a change, were: density 1% low and 5% (45 cases); Young's modulus 18% low and 21% (29 cases); index 1% high and 3% (34 cases); dielectric constant κ 3% low and 37% (76 cases); Tauc gap 13% low and 23% (31 cases, and 1 with no value). Over amorphous materials of all sorts, they were 1% high and 2% for 50 bond lengths, and 1% high and 13% for 53 coordination numbers. No formation energy or thermal conductivity was compared.", "properties": {"density": {"bar": "met", "least_change_taken_as_resolved": "12%"}, "Young's modulus": {"bar": "missed, with an error in a change of 21% (23% among films), against a bar of 11% and 64% for predicting no change", "least_change_taken_as_resolved": "26%"}, "refractive index": {"bar": "missed, with an error in a change of 4.1% among films, against a bar of 3.5% and 19% for predicting no change", "least_change_taken_as_resolved": "7%"}, "dielectric constant κ": {"bar": "missed, with an error in a change of 37% (45% among films), against a bar of 15% and 90% for predicting no change", "least_change_taken_as_resolved": "57%"}, "mean bond length": {"bar": "missed, with an error in a change of 2.7% among films, against a bar of 2% and 22% for predicting no change", "least_change_taken_as_resolved": "4%"}, "mean coordination number": {"bar": "missed, with an error in a change of 13% (15% among films), against a bar of 10% and 69% for predicting no change", "least_change_taken_as_resolved": "17%"}}}, "atoms_in_the_cell": {"Al": 16, "O": 55, "Zn": 31}, "density_g_per_cm3": 4.538, "youngs_modulus_gpa": 100.47, "mean_coordination": 4.128, "mean_bond_length_angstrom": 1.905, "formation_energy_ev_per_atom": -2.179, "static_dielectric_constant": 10.487, "refractive_index": 1.855, "bulk_modulus_gpa": 95.364, "shear_modulus_gpa": 37.93, "electronic_dielectric_constant": 3.329, "hse06_gap_between_levels_at_gamma_ev": 3.083, "failures": [], "structure_from_the_learned_potential": {"cubic_cell_side_angstrom": 10.79, "positions_angstrom": {"Al": [[4.033, 3.555, 8.479], [7.051, 3.869, 7.915], [4.998, 6.394, 7.302], [0.594, 4.25, 4.36], [3.979, 0.666, 9.5], [3.057, 1.99, 6.449], [8.075, 10.788, 0.876], [3.166, 0.332, 1.508], [0.755, 4.092, 1.321], [1.524, 9.813, 10.372], [8.164, 6.65, 7.067], [4.753, 0.465, 4.127], [1.177, 4.864, 9.342], [3.316, 8.674, 8.278], [1.187, 9.914, 6.408], [6.504, 1.833, 10.012]], "O": [[8.479, 4.151, 0.271], [5.185, 2.982, 9.829], [0.64, 0.429, 9.712], [8.563, 10.364, 10.025], [2.448, 4.0, 1.774], [4.267, 9.819, 1.319], [1.808, 2.954, 4.508], [10.348, 7.778, 2.827], [4.738, 9.495, 4.19], [10.319, 10.116, 7.0], [5.434, 4.762, 7.987], [8.29, 5.164, 8.131], [5.667, 7.418, 2.6], [4.009, 7.092, 8.648], [3.128, 3.745, 6.884], [6.419, 7.938, 10.201], [9.936, 0.394, 4.535], [6.492, 0.854, 3.835], [10.644, 4.403, 2.772], [0.118, 3.485, 8.778], [3.218, 1.466, 0.135], [10.224, 3.509, 5.542], [8.274, 8.843, 4.378], [5.674, 0.293, 9.65], [4.478, 1.461, 5.55], [0.678, 5.45, 0.159], [9.403, 0.273, 1.977], [1.712, 8.741, 7.63], [6.515, 7.285, 7.062], [4.301, 9.388, 7.056], [8.717, 5.941, 5.563], [4.584, 5.506, 0.727], [2.7, 4.029, 9.594], [1.705, 9.042, 4.963], [1.577, 10.378, 1.293], [0.235, 2.64, 0.496], [3.613, 1.129, 2.973], [2.376, 7.425, 2.387], [7.087, 3.236, 6.3], [8.068, 3.1, 3.395], [7.13, 1.506, 0.839], [1.162, 5.784, 4.902], [7.697, 2.537, 8.926], [0.89, 5.854, 7.911], [5.046, 3.665, 2.582], [7.184, 9.485, 1.592], [0.721, 8.3, 10.206], [1.733, 0.823, 6.324], [8.942, 7.269, 0.178], [3.144, 9.862, 9.591], [3.518, 1.742, 8.206], [7.749, 5.926, 2.623], [3.914, 6.616, 5.958], [7.246, 10.705, 6.702], [9.122, 7.779, 7.996]], "Zn": [[8.761, 4.38, 2.111], [6.454, 1.48, 5.952], [7.335, 7.462, 1.349], [6.426, 2.374, 2.494], [1.573, 2.181, 9.694], [2.399, 5.471, 6.327], [5.02, 6.692, 10.206], [4.003, 8.385, 2.554], [8.551, 1.28, 3.6], [8.794, 6.977, 3.903], [9.867, 10.676, 8.701], [10.332, 4.53, 7.168], [10.787, 7.35, 0.937], [8.22, 8.483, 9.575], [8.292, 4.07, 5.061], [0.248, 7.704, 8.365], [6.158, 9.253, 7.0], [5.757, 5.494, 2.503], [8.81, 10.051, 5.841], [6.563, 9.06, 3.486], [2.924, 5.884, 1.604], [3.315, 3.044, 3.327], [0.386, 1.682, 5.222], [3.562, 8.48, 5.423], [0.175, 0.869, 1.094], [1.197, 7.466, 3.935], [9.413, 2.977, 9.92], [4.072, 3.542, 0.577], [8.631, 5.687, 10.034], [5.71, 9.575, 0.163], [9.888, 9.591, 3.266]]}}, "structure_relaxed_by_dft": {"cubic_cell_side_angstrom": 10.69, "positions_angstrom": {"Al": [[4.147, 3.597, 8.227], [6.981, 3.665, 8.04], [4.972, 6.566, 7.297], [0.627, 4.221, 4.432], [3.971, 0.733, 9.251], [2.914, 2.155, 6.175], [7.824, 10.63, 0.945], [3.237, 0.379, 1.362], [0.817, 4.119, 1.406], [1.321, 9.87, 10.198], [8.04, 6.572, 7.102], [4.707, 0.461, 4.047], [1.351, 4.738, 9.274], [3.198, 8.697, 8.249], [1.018, 9.855, 6.381], [6.732, 1.353, 9.623]], "O": [[8.255, 4.127, 0.214], [5.657, 2.694, 8.91], [0.263, 0.466, 9.546], [8.112, 10.363, 9.9], [2.498, 3.946, 1.852], [4.15, 9.627, 1.14], [1.849, 2.873, 4.66], [10.306, 7.703, 2.88], [4.614, 9.404, 4.072], [10.074, 10.098, 6.989], [5.436, 4.991, 8.072], [8.229, 5.027, 8.128], [5.458, 7.227, 2.612], [4.009, 7.213, 8.693], [3.278, 3.842, 6.685], [6.468, 7.558, 10.158], [9.799, 0.351, 4.481], [6.437, 0.848, 3.838], [10.6, 4.461, 2.852], [0.301, 3.379, 8.655], [3.677, 1.551, 0.109], [10.115, 3.488, 5.56], [8.136, 8.717, 4.329], [5.575, 0.002, 9.272], [4.347, 1.399, 5.487], [0.767, 5.356, 0.144], [9.228, 0.213, 1.919], [1.63, 8.648, 7.507], [6.495, 7.423, 7.077], [4.205, 9.44, 7.043], [8.636, 5.864, 5.61], [4.8, 5.102, 0.766], [3.016, 4.227, 9.447], [1.617, 9.108, 4.892], [1.578, 10.511, 1.152], [0.066, 2.745, 0.704], [3.625, 1.136, 2.863], [2.28, 7.224, 2.274], [6.98, 3.236, 6.343], [8.017, 3.062, 3.33], [6.855, 1.419, 0.74], [1.185, 5.762, 4.944], [8.122, 2.167, 8.772], [0.941, 5.769, 7.888], [5.137, 3.655, 3.144], [6.987, 9.277, 1.593], [0.803, 8.244, 10.156], [1.534, 0.938, 6.49], [9.018, 7.245, 0.293], [2.897, 10.021, 9.395], [3.285, 1.852, 8.087], [7.733, 5.865, 2.681], [3.885, 6.719, 5.954], [7.273, 0.078, 6.829], [9.07, 7.626, 8.031]], "Zn": [[8.74, 4.319, 2.044], [6.341, 1.518, 5.879], [7.294, 7.281, 1.364], [6.327, 2.405, 2.366], [1.269, 1.692, 8.436], [2.399, 5.577, 6.398], [5.125, 6.167, 9.944], [3.848, 8.322, 2.483], [8.405, 1.228, 3.552], [8.828, 6.869, 3.951], [9.192, 0.38, 8.378], [10.137, 4.563, 7.195], [0.227, 7.247, 1.019], [8.251, 8.424, 9.597], [8.131, 4.021, 5.022], [0.267, 7.584, 8.391], [6.059, 9.432, 7.341], [5.8, 5.361, 2.748], [8.618, 9.854, 5.778], [6.409, 8.779, 3.491], [3.252, 5.795, 1.654], [3.353, 3.03, 3.392], [0.171, 1.679, 5.273], [3.483, 8.56, 5.425], [0.067, 0.957, 1.045], [1.241, 7.413, 3.957], [9.48, 2.982, 9.954], [3.844, 3.429, 0.419], [8.588, 5.716, 9.995], [5.574, 9.177, 0.033], [9.787, 9.489, 3.225]]}}, "run_times": ["melt and quench on the learned potential PET-MAD-S 1.6 (with VASP's single points, to correct its pressure), 6 runs (102 atoms): 3,200 to 4,021 s each on 16 vCPUs (AMD EPYC).", "r²SCAN+rVV10 relaxation in VASP, 6 runs (102 atoms): 488 to 2,297 s each on 16 vCPUs (AMD EPYC, Intel Xeon).", "r²SCAN response to a field in VASP, 4 runs (102 atoms): 940 to 2,223 s each on 16 vCPUs (AMD EPYC, Intel Xeon).", "r²SCAN+rVV10 force constants in VASP, 4 runs (102 atoms): 1,220 to 1,595 s each on 16 vCPUs (AMD EPYC, Intel Xeon).", "r²SCAN+rVV10 elastic constants in VASP, 6 runs (102 atoms): 1,533 to 2,705 s each on 16 vCPUs (AMD EPYC).", "HSE06 levels in VASP, 4 runs (102 atoms): 172 to 358 s each on 16 vCPUs (AMD EPYC, Intel Xeon).", "r²SCAN optical spectrum in VASP, 4 runs (102 atoms): 875 to 1,266 s each on 16 vCPUs (AMD EPYC, Intel Xeon)."]}